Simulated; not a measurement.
{"formula": "Pb3O4", "space_group": "P4_2/mbc", "property": "relaxed structure and formation energy", "method": {"name": "r²SCAN", "program": "dft", "known_error": "On oxides and halides in our tests, it missed measured formation enthalpies by 0.07 eV per atom and volumes by 1% on average. Its competing phases and elements may have used one too. Put on one zero, their energies agreed within 0.13 meV per atom in nine of ten, but about one magnetic run in fifty ended in another state."}, "notes": ["A learned potential took the relaxation's first steps, and DFT finished it. No distortion of lower symmetry was looked for, except any that an order of spins or orbitals brings, so the crystal may be unstable against one.", "The values with spin–orbit coupling rest on a further run, with no atom moved. All the others leave it out. In our tests on four compounds of Pb, formation energies lay 0.12 eV per atom below measured enthalpies on average without the coupling, and 0.03 below with it.", "The hull is built from a list of measured and predicted phases of these elements, in the same method. Most of those were relaxed by a learned potential and then loosely by DFT, which in a few left the potential's cell as it was.", "Without spin–orbit coupling, which lowers free atoms of Tl, Pb, Bi and Po, the cohesive energy is too high.", "A label such as Pb1 counts that element's sites, in the structure's order.", "The formation energy is relative to fcc Pb and O₂ molecules.", "The gap in r²SCAN is typically 20 to 30% too narrow, by our tests."], "values": {"formation_energy_eV_per_atom": -1.166, "energy_above_hull_meV_per_atom": 0, "cohesive_energy_eV_per_atom": 4.0, "band_gap_eV": 1.53, "gap_is_direct": false, "least_direct_gap_eV": 1.61, "density_g_per_cm3": 8.67, "volume_Å3_per_atom": 18.77, "magnetic_order": "none", "formation_energy_with_spin_orbit_eV_per_atom": -1.059, "band_gap_with_spin_orbit_eV": 1.48, "least_direct_gap_with_spin_orbit_eV": 1.54, "dimensions_of_bonding": 3, "is_polar": false, "nearest_neighbours_Å": {"Pb–O": 2.15}, "neighbours": {"Pb1": "6 O (2 at 2.15 and 4 at 2.21 Å) [PbO₆ octahedron, angles 83 to 99°]", "Pb2": "4 O (2 at 2.23, 1 at 2.33 and 1 at 2.79 Å) [PbO₄, all to one side, with angles of 70, 88, 96 and 146°]", "O1": "3 Pb (1 at 2.15 and 2 at 2.23 Å)", "O2": "4 Pb (2 at 2.21, 1 at 2.33 and 1 at 2.79 Å)"}, "shortest_distances_of_other_pairs_Å": {"Pb–Pb": 3.31}, "lowest_mixture_of_other_formulas": [{"formula": "Pb2O3", "space_group": "P2_1/c", "share_of_atoms": 0.714, "formation_energy_eV_per_atom": -1.097, "structure_is_from": "the Materials Project"}, {"formula": "PbO", "space_group": "P4/nmm", "share_of_atoms": 0.286, "formation_energy_eV_per_atom": -1.248, "structure_is_from": "the Materials Project"}], "energy_above_that_mixture_meV_per_atom": -26}, "measured": ["Measured at 293 K: a = 8.811 Å and c = 6.563 Å (Gavarri and Weigel, Journal of Solid State Chemistry, 1975; COD 9012124). The relaxed volume is 3.1% larger. In the measured cell, the relaxed fractional coordinates put every atom within 0.05 Å of its measured place.", "The calculation began from the structure of COD 9013444 (doi:10.1016/0022-4596(78)90081-6).", "The measured enthalpy of formation is −1.064 eV per atom, at room temperature, taken here to be of the form with space group P4_2/mbc (quoted by Friedrich et al., arXiv:1811.08952, 2018).", "The measured optical gap is 2.14 eV, at an unstated temperature, by diffuse reflectance, on a film, taken here to be of the form with space group P4_2/mbc (Panetta et al., Materials, 2018).", "The measured heat capacity is 20.99 J/(K·mol of atoms), at 298 K (quoted by the CRC Handbook of Chemistry and Physics, 2000).", "The measured standard entropy is 30.19 J/(K·mol of atoms), at 298 K (quoted by the CRC Handbook of Chemistry and Physics, 2000).", "The measured linear thermal expansion is 19.3 × 10⁻⁶/K, along c, from 298 to 763 K, by x-ray diffraction (Sorrell, Journal of the American Ceramic Society, 1971). Expansion usually quickens as a crystal warms, so a value that takes in higher temperatures tends to lie above the one at 300 K.", "The measured linear thermal expansion is 14.6 × 10⁻⁶/K, in the basal plane, from 298 to 763 K, by x-ray diffraction (Sorrell, Journal of the American Ceramic Society, 1971). Expansion usually quickens as a crystal warms, so a value that takes in higher temperatures tends to lie above the one at 300 K.", "The measured highest Raman-active phonon that isn't an LO mode is 548 cm⁻¹, at room temperature, by Raman spectroscopy (Li et al., Materials, 2024).", "A measured enthalpy of formation is usually for about 298 K, and from the elements in their standard states. It includes zero-point motion and the heat that the compound and its elements take up from 0 K, which a calculated formation energy leaves out.", "Measured: band gap 2.14 eV (red lead).", "Measured: band gap 2.1 eV (n-type).", "Measured: cohesive energy 3.3927 eV per atom (tetragonal, 0 K).", "Measured: density 9.1 g/cm³ (minium, given as specific gravity).", "Measured: density 9100 kg/m³ (minium).", "Measured: density 9.1 g/cm³ (298 K).", "Measured: formation enthalpy -718.6 kJ/mol (298 K, Kubaschewski thermochemical tables).", "Measured: formation enthalpy -718.6 kJ/mol, or -1.064 eV/atom (298 K, Kubaschewski thermochemical tables).", "Measured: formation enthalpy -171.7 kcal/mol (red lead, 298 K).", "Measured: volume 18.20 Å³/atom (293 K, diffraction)."], "structure": {"cell": {"a": 8.903, "c": 6.629}, "sites": [["Pb", "4d", 0, 0.5, 0.25], ["Pb", "8h", 0.1453, 0.1641, 0], ["O", "8g", 0.329, 0.829, 0.25], ["O", "8h", 0.0946, 0.6341, 0]], "relaxed_in": "r²SCAN", "before_relaxation": {"source": "a measured one from the Crystallography Open Database", "space_group": "Pbam", "cell": {"a": 8.801, "b": 8.819, "c": 6.562}, "sites": [["Pb", "4e", 0, 0, 0.2483], ["Pb", "4g", 0.1604, 0.3576, 0], ["Pb", "4h", 0.1439, 0.6638, 0.5], ["O", "4g", 0.1361, 0.0943, 0], ["O", "4h", 0.096, 0.1352, 0.5], ["O", "8i", 0.172, 0.828, 0.242]]}}, "notes_on_the_results": {"notes": ["The crystal's relaxation began in space group Pbam with 28 atoms in the primitive cell, and ended within 0.03 Å of the higher symmetry of space group P4_2/mbc.", "Through its 6 O, Pb1 shares edges with 6 Pb, and corners with 4 Pb (Pb–O–Pb 116°). Through its 4 O, Pb2 shares edges with 2 Pb, and corners with 6 Pb (Pb–O–Pb 116 to 134°).", "Another structure of this formula, a measured one (COD 9013444) in space group Pbam, is level with the crystal, and has nearly the same volume.", "The relaxed crystal is itself among the listed phases, one from the Materials Project, and the Materials Project or the COD lists a sample in its space group.", "No moments survive from a start with parallel spins.", "The band gap is indirect, from M to Γ. The least direct gap lies at Γ."]}, "run_times": {"relaxation_and_ground_state": ["The learned potential PET-MAD, first guess at the structure, which DFT may not use (28 atoms): 14 s on 4 vCPUs (AMD EPYC).", "r²SCAN single point, 2 runs (28 atoms): 19 s (16 k-points, spin-polarised) and 22 s (3×3×3 k-mesh) on 4 vCPUs.", "r²SCAN relaxation, 2 runs (28 atoms): 9 s (72 k-points, 2 steps) and 15 s (16 k-points, 9 steps) on 16 vCPUs (AMD EPYC).", "r²SCAN single point with band energies, 2 runs (28 atoms, 16 k-points): 7 s (bands at 18 k-points) and 13 s (bands at 58 k-points) on 16 vCPUs (AMD EPYC).", "r²SCAN+SOC single point with band energies, 2 runs (28 atoms, 3×3×3 k-mesh, bands at 13 k-points): 19 to 20 s each on 16 vCPUs (AMD EPYC).", "Together these used 26 vCPU-minutes."]}}